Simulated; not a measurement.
{"formula": "V4CoPt5", "space_group": "Pmmm", "property": "relaxed structure and formation energy", "method": {"name": "r²SCAN", "program": "dft", "known_error": "On magnetic metals in our tests, it missed measured formation enthalpies by 0.08 eV per atom and volumes by 2% on average. Its competing phases and elements may have used any of our builds. Put on one zero, their energies agreed within 0.13 meV per atom in nine of ten, but about one magnetic run in fifty ended in another state."}, "notes": ["A learned potential took the relaxation's first steps, and DFT finished it. No distortion of lower symmetry was looked for, except any that an order of spins or orbitals brings, so the crystal may be unstable against one.", "The values with spin–orbit coupling rest on a further run, with no atom moved and the spins started along c. All the others leave it out.", "The hull is built from a list of measured and predicted phases of these elements, in the same method. Most of those were relaxed by a learned potential and then loosely by DFT, which in a few left the potential's cell as it was.", "In our tests the cohesive energies of 22 transition metals missed by 0.4 eV per atom on average, and a compound carries its elements' errors in proportion.", "The states at the Fermi level are averaged over about 0.1 eV.", "A label such as V1 counts that element's sites, in the structure's order.", "The formation energy is relative to bcc V, ferromagnetic fcc Co (lower in r²SCAN than its usual form) and fcc Pt.", "Our list of phases has no other structure of this formula, so none was compared.", "r²SCAN puts the magnetic metals Cr, Fe and Co too low in energy beside many of their compounds, so one that has been made can seem unstable, most of all where that element is among its competing phases. In our tests, the formation energies of CoSb, Co₂P, Zr₂Co, HfCo₂, FeGe, FeSi and Cr₃Si lay about 0.1 to 0.2 eV per atom above measured ones, but those of Pt's alloys with Cr or Fe (CrPt₃, FePt, FePt₃ and Fe₃Pt) lay about as far below.", "r²SCAN can give a metal moments that are too large, or that the real one lacks, and can choose the wrong order."], "caution": "Some of these results are doubtful; see the notes after them.", "structure": {"cell": {"a": 2.702, "b": 3.846, "c": 13.533}, "sites": [["V", "2q", 0, 0, 0.1966], ["V", "2q", 0, 0, 0.3982], ["Co", "1a", 0, 0, 0], ["Pt", "1h", 0.5, 0.5, 0.5], ["Pt", "2t", 0.5, 0.5, 0.0981], ["Pt", "2t", 0.5, 0.5, 0.2992]], "relaxed_in": "r²SCAN", "before_relaxation": {"source": "a calculated one from the Alexandria database", "space_group": "Pmmm", "cell": {"a": 2.706, "b": 3.868, "c": 13.501}, "sites": [["V", "2q", 0, 0, 0.1962], ["V", "2q", 0, 0, 0.4002], ["Co", "1a", 0, 0, 0], ["Pt", "1h", 0.5, 0.5, 0.5], ["Pt", "2t", 0.5, 0.5, 0.0986], ["Pt", "2t", 0.5, 0.5, 0.2996]]}}, "values": {"formation_energy_eV_per_atom": -0.533, "energy_above_hull_meV_per_atom": 58, "cohesive_energy_eV_per_atom": 5.71, "band_gap_eV": 0.0, "states_at_fermi_level_per_eV_per_atom": 0.68, "unenhanced_sommerfeld_coefficient_mJ_per_K2_per_mol_of_atoms": 1.61, "density_g_per_cm3": 14.62, "volume_Å3_per_atom": 14.06, "magnetic_order": "antiferromagnetic", "kind_of_order_is_decided_in_this_method": false, "net_moment_μB_per_formula_unit": 0.0, "formation_energy_with_spin_orbit_eV_per_atom": -0.528, "band_gap_with_spin_orbit_eV": 0.0, "states_at_fermi_level_with_spin_orbit_per_eV_per_atom": 0.69, "dimensions_of_bonding": 3, "is_polar": false, "nearest_neighbours_Å": {"Pt–Pt": 2.66, "V–Co": 2.66, "V–V": 2.7}, "neighbours": {"V1": "1 Co at 2.66 Å, 8 Pt (4 at 2.70 and 4 at 2.73 Å) and 3 V (2 at 2.70 and 1 at 2.73 Å) [cuboctahedron]", "V2": "4 V (2 at 2.70, 1 at 2.73 and 1 at 2.76 Å) and 8 Pt (4 at 2.70 and 4 at 2.72 Å) [cuboctahedron]", "Co": "2 V at 2.66 Å, 8 Pt at 2.70 Å and 2 Co at 2.70 Å [cuboctahedron]", "Pt1": "4 Pt (2 at 2.70 and 2 at 2.72 Å) and 8 V at 2.72 Å [cuboctahedron]", "Pt2": "4 Pt (1 at 2.66, 2 at 2.70 and 1 at 2.72 Å), 4 Co at 2.70 Å and 4 V at 2.70 Å [cuboctahedron]", "Pt3": "4 Pt (2 at 2.70 and 2 at 2.72 Å) and 8 V (4 at 2.70 and 4 at 2.73 Å) [cuboctahedron]"}, "lowest_mixture_of_other_formulas": [{"formula": "VPt", "space_group": "Pmma", "share_of_atoms": 0.6, "formation_energy_eV_per_atom": -0.678, "structure_is_from": "the Materials Project"}, {"formula": "VPt2", "space_group": "Immm", "share_of_atoms": 0.3, "formation_energy_eV_per_atom": -0.615, "structure_is_from": "the Materials Project"}, {"formula": "Co", "share_of_atoms": 0.1}], "energy_above_that_mixture_meV_per_atom": 58}, "notes_on_the_results": {"notes": ["The magnetic order is undecided, since the lowest states are too close to rank with confidence."]}, "run_times": {"relaxation_and_ground_state": ["The learned potential PET-OMat, first guess at the structure, which DFT may not use (10 atoms): 9 s on 4 vCPUs (Intel Xeon).", "r²SCAN single point, 7 runs (10 atoms): from 14 s (308 k-points, light settings) to 36 s (352 k-points, spin-polarised, light settings) on 4 vCPUs (AMD EPYC), summing to 2.7 min.", "r²SCAN single point, 17 runs (spin-polarised): from 11 s (10 atoms, 384 k-points, light settings) to 2.5 min (40 atoms, 256 k-points) on 16 vCPUs (AMD EPYC), summing to 13 min.", "r²SCAN relaxation, 9 runs (spin-polarised): from 19 s (10 atoms, 252 k-points, 5 steps) to 3.3 min (40 atoms, 256 k-points, 4 steps) on 16 vCPUs (AMD EPYC), summing to 9.5 min.", "r²SCAN single point with band energies (20 atoms, 512 k-points, bands at 157 k-points, spin-polarised): 87 s on 16 vCPUs (AMD EPYC).", "r²SCAN single point with density of states (20 atoms, 72 k-points, 576-point k-mesh for the density of states, spin-polarised): 26 s on 16 vCPUs (AMD EPYC).", "r²SCAN+SOC single point with density of states (20 atoms, 72 k-points, 576-point k-mesh for the density of states): 3.1 min on 16 vCPUs (AMD EPYC).", "Together these used 7.6 vCPU-hours."]}}